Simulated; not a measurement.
{"material": "amorphous Nb₀.₇Zr₀.₃O₂.₃₅ on GaN", "family": "amorphous insulators on GaN and silicon carbide", "design": {"channel": "GaN", "host": "Nb", "guest": "Zr", "share": 0.3, "nitrogen": 0}, "what": "one periodic stack of amorphous Nb₀.₇Zr₀.₃O₂.₃₅ and GaN(0001), with two interfaces", "formula": "Ga120Nb22Zr9H18N120O82", "method": "Quenched from the melt with the learned potential PET-MAD, and partly relaxed in r²SCAN with the channel's inner planes held. The barriers use this stack's line-up, HSE06 edges for the channel, and dielectric-dependent PBE0 edges for the vibrating glass. The channel is two mirrored halves, whose backs are capped with hydrogen and face each other across a gap.", "check_against_measurements": {"summary": "Barriers for holes were compared with 18 photoemission values from three groups, mostly of simple oxides on GaN. A change of insulator within one group's values was 0.63 eV off, against 1.03 eV for predicting no change, but among the metal oxides alone it was hardly better than predicting no change. Barriers for electrons failed the same check (1.6 eV off, no better than no change), and oxynitrides, the interface's own dipole and the other properties are unchecked.", "properties": {"barrier for holes": {"bar": "missed, with an error in a change of 0.63 eV, where 0.5 was allowed and predicting no change gives 1.03", "least_change_taken_as_resolved": "0.65 eV"}}, "failed": {"barrier for electrons": "an error in a change of 1.63 eV, against a bar of 0.50 and 1.60 for predicting no change"}}, "known_limit": "Against 12 measured cases on GaN and SiC, ten of this method's conduction edges were within about 0.8 eV, as often high as low. MgO's was about 3 eV too low, and that of an oxide of Al and Ti 1.5 eV too high. So a change in the barrier for electrons between insulators was no better than predicting none.", "caveats": ["By our own rule, a cell is partly crystallised if its cations' strongest Bragg peak is over half a perfect crystal's. Glassy ones have 0.15 to 0.4 of it, and some lie between.", "The hybrid's gaps of these glasses can miss those of real films by about 2 eV either way. Silica's is 9.9 eV against a measured 8.9 (Afanas'ev and Stesmans, 2000), and MgO's barriers on GaN are 2.3 eV for holes and 0.1 for electrons, against a measured 1.2 and 2.8 (Supardan and colleagues, 2019)."], "quench_ps": 13.8, "partly_crystallised": false, "strongest_bragg_peak_of_the_cations": 0.249, "barriers_ev": {"electrons": 1.225, "holes": 0.938}, "r2scan_gap_at_one_k_point_ev": 2.276, "largest_force_left_ev_angstrom": 0.405, "structure_from_learned_potential": {"lattice_angstrom": [[9.567, 5.524, 0.0], [-9.567, 5.524, 0.0], [0.0, 0.0, 47.367]], "sites_fractional": [["Ga", 0.0006, 0.5073, 0.5939], ["Ga", 0.1718, 0.8462, 0.5908], ["Ga", 0.0004, 0.0036, 0.5907], ["Ga", 0.1687, 0.3407, 0.5921], ["Ga", 0.3304, 0.6728, 0.5905], ["Ga", 0.3397, 0.1742, 0.5909], ["Ga", 0.5041, 0.5088, 0.5919], ["Ga", 0.668, 0.8423, 0.5937], ["Ga", 0.5036, 0.0046, 0.5926], ["Ga", 0.6716, 0.3398, 0.5886], ["Ga", 0.8438, 0.6757, 0.5949], ["Ga", 0.8386, 0.1742, 0.5928], ["N", 0.1629, 0.6736, 0.5783], ["N", 0.3414, 0.0092, 0.5776], ["N", 0.1703, 0.1731, 0.5796], ["N", 0.3366, 0.507, 0.5792], ["N", 0.5005, 0.8369, 0.5786], ["N", 0.5038, 0.3424, 0.5775], ["N", 0.6742, 0.6765, 0.5811], ["N", 0.8336, 0.0062, 0.5789], ["N", 0.6705, 0.1705, 0.579], ["N", 0.8377, 0.5087, 0.5786], ["N", 0.0023, 0.8387, 0.5777], ["N", 0.0029, 0.3417, 0.5786], ["Ga", 0.1651, 0.667, 0.5374], ["Ga", 0.3346, 0.0009, 0.537], ["Ga", 0.1671, 0.1675, 0.5377], ["Ga", 0.3338, 0.5007, 0.5376], ["Ga", 0.5004, 0.834, 0.5376], ["Ga", 0.5001, 0.3345, 0.5368], ["Ga", 0.6689, 0.6686, 0.5386], ["Ga", 0.8328, 0.0007, 0.5377], ["Ga", 0.6671, 0.1662, 0.5375], ["Ga", 0.8354, 0.5026, 0.5376], ["Ga", 0.9998, 0.8331, 0.5372], ["Ga", 1.0, 0.3347, 0.5377], ["N", 0.0, 0.5, 0.524], ["N", 0.1667, 0.8333, 0.524], ["N", 0.0, 0.0, 0.524], ["N", 0.1667, 0.3333, 0.524], ["N", 0.3333, 0.6667, 0.524], ["N", 0.3333, 0.1667, 0.524], ["N", 0.5, 0.5, 0.524], ["N", 0.6667, 0.8333, 0.524], ["N", 0.5, 0.0, 0.524], ["N", 0.6667, 0.3333, 0.524], ["N", 0.8333, 0.6667, 0.524], ["N", 0.8333, 0.1667, 0.524], ["Ga", 0.0, 0.5, 0.4827], ["Ga", 0.1667, 0.8333, 0.4827], ["Ga", 0.0, 0.0, 0.4827], ["Ga", 0.1667, 0.3333, 0.4827], ["Ga", 0.3333, 0.6667, 0.4827], ["Ga", 0.3333, 0.1667, 0.4827], ["Ga", 0.5, 0.5, 0.4827], ["Ga", 0.6667, 0.8333, 0.4827], ["Ga", 0.5, 0.0, 0.4827], ["Ga", 0.6667, 0.3333, 0.4827], ["Ga", 0.8333, 0.6667, 0.4827], ["Ga", 0.8333, 0.1667, 0.4827], ["N", 0.1667, 0.6667, 0.4692], ["N", 0.3333, 1.0, 0.4692], ["N", 0.1667, 0.1667, 0.4692], ["N", 0.3333, 0.5, 0.4692], ["N", 0.5, 0.8333, 0.4692], ["N", 0.5, 0.3333, 0.4692], ["N", 0.6667, 0.6667, 0.4692], ["N", 0.8333, 1.0, 0.4692], ["N", 0.6667, 0.1667, 0.4692], ["N", 0.8333, 0.5, 0.4692], ["N", 0.0, 0.8333, 0.4692], ["N", 1.0, 0.3333, 0.4692], ["Ga", 0.1667, 0.6667, 0.4279], ["Ga", 0.3333, 1.0, 0.4279], ["Ga", 0.1667, 0.1667, 0.4279], ["Ga", 0.3333, 0.5, 0.4279], ["Ga", 0.5, 0.8333, 0.4279], ["Ga", 0.5, 0.3333, 0.4279], ["Ga", 0.6667, 0.6667, 0.4279], ["Ga", 0.8333, 1.0, 0.4279], ["Ga", 0.6667, 0.1667, 0.4279], ["Ga", 0.8333, 0.5, 0.4279], ["Ga", 0.0, 0.8333, 0.4279], ["Ga", 1.0, 0.3333, 0.4279], ["N", 0.0, 0.5, 0.4143], ["N", 0.1667, 0.8333, 0.4143], ["N", 0.0, 0.0, 0.4143], ["N", 0.1667, 0.3333, 0.4143], ["N", 0.3333, 0.6667, 0.4143], ["N", 0.3333, 0.1667, 0.4143], ["N", 0.5, 0.5, 0.4143], ["N", 0.6667, 0.8333, 0.4143], ["N", 0.5, 0.0, 0.4143], ["N", 0.6667, 0.3333, 0.4143], ["N", 0.8333, 0.6667, 0.4143], ["N", 0.8333, 0.1667, 0.4143], ["Ga", 0.0, 0.5, 0.373], ["Ga", 0.1667, 0.8333, 0.373], ["Ga", 0.0, 0.0, 0.373], ["Ga", 0.1667, 0.3333, 0.373], ["Ga", 0.3333, 0.6667, 0.373], ["Ga", 0.3333, 0.1667, 0.373], ["Ga", 0.5, 0.5, 0.373], ["Ga", 0.6667, 0.8333, 0.373], ["Ga", 0.5, 0.0, 0.373], ["Ga", 0.6667, 0.3333, 0.373], ["Ga", 0.8333, 0.6667, 0.373], ["Ga", 0.8333, 0.1667, 0.373], ["N", 0.1667, 0.6667, 0.3595], ["N", 0.3333, 1.0, 0.3595], ["N", 0.1667, 0.1667, 0.3595], ["N", 0.3333, 0.5, 0.3595], ["N", 0.5, 0.8333, 0.3595], ["N", 0.5, 0.3333, 0.3595], ["N", 0.6667, 0.6667, 0.3595], ["N", 0.8333, 1.0, 0.3595], ["N", 0.6667, 0.1667, 0.3595], ["N", 0.8333, 0.5, 0.3595], ["N", 0.0, 0.8333, 0.3595], ["N", 1.0, 0.3333, 0.3595], ["H", 0.3333, 1.0, 0.338], ["H", 0.1667, 0.1667, 0.338], ["H", 0.3333, 0.5, 0.338], ["H", 0.5, 0.8333, 0.338], ["H", 0.6667, 0.6667, 0.338], ["H", 0.6667, 0.1667, 0.338], ["H", 0.8333, 0.5, 0.338], ["H", 0.0, 0.8333, 0.338], ["H", 1.0, 0.3333, 0.338], ["Ga", 0.9988, 0.506, 0.0005], ["Ga", 0.1644, 0.8326, 0.0011], ["Ga", 0.9956, 0.9995, 0.0007], ["Ga", 0.1645, 0.3353, 0.9989], ["Ga", 0.3305, 0.6659, 0.9993], ["Ga", 0.331, 0.1651, 0.9998], ["Ga", 0.497, 0.4999, 0.001], ["Ga", 0.6658, 0.8348, 0.0022], ["Ga", 0.4989, 0.9993, 0.0004], ["Ga", 0.67, 0.3345, 0.9999], ["Ga", 0.8305, 0.6637, 0.9999], ["Ga", 0.8349, 0.1674, 0.0005], ["N", 0.1672, 0.6693, 0.0141], ["N", 0.3324, 0.0004, 0.0137], ["N", 0.1647, 0.1682, 0.013], ["N", 0.3306, 0.4998, 0.0136], ["N", 0.4961, 0.8318, 0.0137], ["N", 0.4996, 0.3317, 0.0121], ["N", 0.6646, 0.6646, 0.0142], ["N", 0.8334, 0.0016, 0.0146], ["N", 0.667, 0.1665, 0.0131], ["N", 0.8313, 0.5002, 0.0147], ["N", 0.9961, 0.8318, 0.0134], ["N", 0.0004, 0.3384, 0.0131], ["Ga", 0.1671, 0.667, 0.0549], ["Ga", 0.3333, 0.0001, 0.0548], ["Ga", 0.1666, 0.1673, 0.0544], ["Ga", 0.3327, 0.5001, 0.0546], ["Ga", 0.4989, 0.8327, 0.0548], ["Ga", 0.5002, 0.333, 0.0543], ["Ga", 0.6668, 0.6661, 0.055], ["Ga", 0.8338, 0.0004, 0.0553], ["Ga", 0.667, 0.1667, 0.0546], ["Ga", 0.8333, 0.5003, 0.0551], ["Ga", 0.9992, 0.8328, 0.0547], ["Ga", 0.0006, 0.3345, 0.0545], ["N", 0.0, 0.5, 0.0683], ["N", 0.1667, 0.8333, 0.0683], ["N", 0.0, 0.0, 0.0683], ["N", 0.1667, 0.3333, 0.0683], ["N", 0.3333, 0.6667, 0.0683], ["N", 0.3333, 0.1667, 0.0683], ["N", 0.5, 0.5, 0.0683], ["N", 0.6667, 0.8333, 0.0683], ["N", 0.5, 0.0, 0.0683], ["N", 0.6667, 0.3333, 0.0683], ["N", 0.8333, 0.6667, 0.0683], ["N", 0.8333, 0.1667, 0.0683], ["Ga", 0.0, 0.5, 0.1097], ["Ga", 0.1667, 0.8333, 0.1097], ["Ga", 0.0, 0.0, 0.1097], ["Ga", 0.1667, 0.3333, 0.1097], ["Ga", 0.3333, 0.6667, 0.1097], ["Ga", 0.3333, 0.1667, 0.1097], ["Ga", 0.5, 0.5, 0.1097], ["Ga", 0.6667, 0.8333, 0.1097], ["Ga", 0.5, 0.0, 0.1097], ["Ga", 0.6667, 0.3333, 0.1097], ["Ga", 0.8333, 0.6667, 0.1097], ["Ga", 0.8333, 0.1667, 0.1097], ["N", 0.1667, 0.6667, 0.1232], ["N", 0.3333, 1.0, 0.1232], ["N", 0.1667, 0.1667, 0.1232], ["N", 0.3333, 0.5, 0.1232], ["N", 0.5, 0.8333, 0.1232], ["N", 0.5, 0.3333, 0.1232], ["N", 0.6667, 0.6667, 0.1232], ["N", 0.8333, 1.0, 0.1232], ["N", 0.6667, 0.1667, 0.1232], ["N", 0.8333, 0.5, 0.1232], ["N", 0.0, 0.8333, 0.1232], ["N", 1.0, 0.3333, 0.1232], ["Ga", 0.1667, 0.6667, 0.1645], ["Ga", 0.3333, 1.0, 0.1645], ["Ga", 0.1667, 0.1667, 0.1645], ["Ga", 0.3333, 0.5, 0.1645], ["Ga", 0.5, 0.8333, 0.1645], ["Ga", 0.5, 0.3333, 0.1645], ["Ga", 0.6667, 0.6667, 0.1645], ["Ga", 0.8333, 1.0, 0.1645], ["Ga", 0.6667, 0.1667, 0.1645], ["Ga", 0.8333, 0.5, 0.1645], ["Ga", 0.0, 0.8333, 0.1645], ["Ga", 1.0, 0.3333, 0.1645], ["N", 0.0, 0.5, 0.178], ["N", 0.1667, 0.8333, 0.178], ["N", 0.0, 0.0, 0.178], ["N", 0.1667, 0.3333, 0.178], ["N", 0.3333, 0.6667, 0.178], ["N", 0.3333, 0.1667, 0.178], ["N", 0.5, 0.5, 0.178], ["N", 0.6667, 0.8333, 0.178], ["N", 0.5, 0.0, 0.178], ["N", 0.6667, 0.3333, 0.178], ["N", 0.8333, 0.6667, 0.178], ["N", 0.8333, 0.1667, 0.178], ["Ga", 0.0, 0.5, 0.2193], ["Ga", 0.1667, 0.8333, 0.2193], ["Ga", 0.0, 0.0, 0.2193], ["Ga", 0.1667, 0.3333, 0.2193], ["Ga", 0.3333, 0.6667, 0.2193], ["Ga", 0.3333, 0.1667, 0.2193], ["Ga", 0.5, 0.5, 0.2193], ["Ga", 0.6667, 0.8333, 0.2193], ["Ga", 0.5, 0.0, 0.2193], ["Ga", 0.6667, 0.3333, 0.2193], ["Ga", 0.8333, 0.6667, 0.2193], ["Ga", 0.8333, 0.1667, 0.2193], ["N", 0.1667, 0.6667, 0.2328], ["N", 0.3333, 1.0, 0.2328], ["N", 0.1667, 0.1667, 0.2328], ["N", 0.3333, 0.5, 0.2328], ["N", 0.5, 0.8333, 0.2328], ["N", 0.5, 0.3333, 0.2328], ["N", 0.6667, 0.6667, 0.2328], ["N", 0.8333, 1.0, 0.2328], ["N", 0.6667, 0.1667, 0.2328], ["N", 0.8333, 0.5, 0.2328], ["N", 0.0, 0.8333, 0.2328], ["N", 1.0, 0.3333, 0.2328], ["H", 0.3333, 1.0, 0.2544], ["H", 0.1667, 0.1667, 0.2544], ["H", 0.3333, 0.5, 0.2544], ["H", 0.5, 0.8333, 0.2544], ["H", 0.6667, 0.6667, 0.2544], ["H", 0.6667, 0.1667, 0.2544], ["H", 0.8333, 0.5, 0.2544], ["H", 0.0, 0.8333, 0.2544], ["H", 1.0, 0.3333, 0.2544], ["O", 0.9779, 0.0068, 0.6821], ["O", 0.1656, 0.9288, 0.7316], ["O", 0.1379, 0.5185, 0.6787], ["O", 0.7682, 0.7881, 0.9056], ["O", 0.3308, 0.301, 0.914], ["O", 0.572, 0.8588, 0.9126], ["Zr", 0.8565, 0.1858, 0.8232], ["O", 0.1975, 0.2315, 0.7376], ["O", 0.1012, 0.743, 0.6668], ["O", 0.2951, 0.174, 0.8013], ["O", 0.801, 0.6383, 0.9611], ["O", 0.886, 0.0634, 0.7311], ["Nb", 0.6337, 0.2687, 0.7765], ["O", 0.3232, 0.6466, 0.8453], ["O", 0.8931, 0.6903, 0.633], ["Nb", 0.2135, 0.6877, 0.8202], ["Zr", 0.0136, 0.4866, 0.7762], ["O", 0.6129, 0.7452, 0.8628], ["Nb", 0.4718, 0.9422, 0.9247], ["Nb", 0.5645, 0.8987, 0.663], ["O", 0.3865, 0.201, 0.6298], ["O", 0.8749, 0.7557, 0.6828], ["O", 0.8477, 0.3029, 0.8533], ["Zr", 0.1593, 0.6211, 0.9321], ["O", 0.4859, 0.5086, 0.9615], ["Nb", 0.3469, 0.032, 0.6549], ["O", 0.1546, 0.357, 0.6306], ["O", 0.2873, 0.8155, 0.9162], ["Zr", 0.9037, 0.5735, 0.6702], ["O", 0.492, 0.9991, 0.6316], ["O", 0.873, 0.1691, 0.9629], ["O", 0.0104, 0.1477, 0.8342], ["O", 0.678, 0.4501, 0.6801], ["Nb", 0.1728, 0.9878, 0.8182], ["O", 0.8642, 0.198, 0.6316], ["Nb", 0.0364, 0.7853, 0.8803], ["O", 0.9989, 0.5573, 0.9632], ["O", 0.7006, 0.5362, 0.9142], ["Zr", 0.4291, 0.2979, 0.8354], ["O", 0.2467, 0.5183, 0.9071], ["O", 0.6755, 0.0361, 0.8549], ["O", 0.9604, 0.613, 0.7127], ["Nb", 0.0048, 0.7562, 0.7383], ["O", 0.8088, 0.4261, 0.7711], ["Nb", 0.3299, 0.4339, 0.9333], ["O", 0.4854, 0.202, 0.677], ["Zr", 0.2506, 0.1027, 0.7573], ["O", 0.6796, 0.2504, 0.7313], ["O", 0.5003, 0.584, 0.9084], ["O", 0.3001, 0.6498, 0.9609], ["Nb", 0.7101, 0.926, 0.8809], ["O", 0.9763, 0.9733, 0.6286], ["O", 0.8524, 0.7933, 0.7384], ["O", 0.0376, 0.2586, 0.686], ["O", 0.2343, 0.6253, 0.786], ["O", 0.2705, 0.3486, 0.8557], ["O", 0.5088, 0.4955, 0.6316], ["Nb", 0.8406, 0.898, 0.7069], ["O", 0.5658, 0.3478, 0.8024], ["O", 0.1761, 0.3461, 0.9597], ["Nb", 0.1553, 0.9944, 0.9432], ["O", 0.1944, 0.9199, 0.6274], ["O", 0.0382, 0.9133, 0.8481], ["O", 0.675, 0.866, 0.692], ["O", 0.2853, 0.683, 0.6274], ["O", 0.0656, 0.2066, 0.9068], ["Nb", 0.02, 0.885, 0.6562], ["Nb", 0.008, 0.3394, 0.6524], ["O", 0.4991, 0.0036, 0.9618], ["O", 0.1597, 0.8492, 0.9616], ["O", 0.3764, 0.9018, 0.6767], ["O", 0.0348, 0.688, 0.77], ["O", 0.7455, 0.3533, 0.9034], ["O", 0.0085, 0.9934, 0.9611], ["O", 0.7767, 0.1236, 0.9056], ["Nb", 0.0424, 0.2412, 0.7247], ["O", 0.1568, 0.7527, 0.8633], ["Nb", 0.9368, 0.2311, 0.9267], ["O", 0.9952, 0.6628, 0.9135], ["Nb", 0.6754, 0.2532, 0.6941], ["O", 0.0309, 0.5624, 0.8197], ["O", 0.6804, 0.1565, 0.7968], ["Nb", 0.8272, 0.487, 0.935], ["O", 0.5641, 0.2517, 0.8551], ["O", 0.1992, 0.0152, 0.6752], ["O", 0.8522, 0.6563, 0.8642], ["O", 0.0399, 0.3903, 0.74], ["Nb", 0.6859, 0.6237, 0.8802], ["Nb", 0.5489, 0.3709, 0.6491], ["O", 0.6787, 0.3607, 0.6279], ["O", 0.3078, 0.1409, 0.9606], ["Nb", 0.6832, 0.2183, 0.8759], ["Zr", 0.6612, 0.6843, 0.9411], ["O", 0.8928, 0.9981, 0.8763], ["O", 0.7153, 0.3576, 0.9616], ["O", 0.432, 0.7159, 0.6735], ["O", 0.654, 0.0849, 0.6819], ["O", 0.9859, 0.4923, 0.6335], ["O", 0.5141, 0.0832, 0.9001], ["O", 0.6741, 0.8315, 0.9644], ["O", 0.9754, 0.4156, 0.9228], ["O", 0.1215, 0.9652, 0.903], ["Zr", 0.1062, 0.1373, 0.8681], ["Zr", 0.3749, 0.5421, 0.8707], ["O", 0.0851, 0.9611, 0.7835], ["O", 0.9755, 0.3125, 0.795], ["O", 0.2742, 0.117, 0.8524], ["O", 0.8586, 0.3665, 0.6795], ["O", 0.5352, 0.4917, 0.8567], ["Nb", 0.2476, 0.6898, 0.6645], ["O", 0.2624, 0.8851, 0.8138], ["O", 0.4484, 0.1669, 0.7573], ["O", 0.6454, 0.8676, 0.6319]]}, "structure_after_r2scan": {"lattice_angstrom": [[9.567, 5.524, 0.0], [-9.567, 5.524, 0.0], [0.0, 0.0, 47.367]], "sites_fractional": [["Ga", 0.0002, 0.5022, 0.5946], ["Ga", 0.1699, 0.841, 0.5908], ["Ga", 0.9998, 0.9996, 0.5923], ["Ga", 0.1673, 0.3364, 0.593], ["Ga", 0.3299, 0.6694, 0.5905], ["Ga", 0.339, 0.1705, 0.5911], ["Ga", 0.5031, 0.5043, 0.5925], ["Ga", 0.6659, 0.837, 0.5938], ["Ga", 0.5023, 0.0004, 0.5924], ["Ga", 0.6709, 0.3372, 0.5892], ["Ga", 0.8435, 0.6713, 0.5944], ["Ga", 0.8373, 0.1704, 0.5933], ["N", 0.1618, 0.6693, 0.5784], ["N", 0.3397, 0.0053, 0.5777], ["N", 0.169, 0.1692, 0.5801], ["N", 0.3353, 0.5027, 0.5796], ["N", 0.5, 0.8336, 0.5784], ["N", 0.5032, 0.3388, 0.5778], ["N", 0.6728, 0.6718, 0.5811], ["N", 0.8334, 0.002, 0.5796], ["N", 0.6696, 0.1678, 0.5793], ["N", 0.8378, 0.5044, 0.5787], ["N", 0.0019, 0.8368, 0.5779], ["N", 0.0022, 0.3377, 0.579], ["Ga", 0.1647, 0.6664, 0.5375], ["Ga", 0.3344, 0.0006, 0.5371], ["Ga", 0.1667, 0.1669, 0.538], ["Ga", 0.3335, 0.4999, 0.5378], ["Ga", 0.5003, 0.8336, 0.5375], ["Ga", 0.5002, 0.3342, 0.537], ["Ga", 0.6684, 0.6679, 0.5387], ["Ga", 0.8331, 0.0003, 0.5381], ["Ga", 0.6672, 0.1661, 0.5377], ["Ga", 0.8354, 0.5019, 0.5377], ["Ga", 0.9998, 0.8333, 0.5374], ["Ga", 0.0001, 0.3344, 0.538], ["N", 0.0, 0.5, 0.524], ["N", 0.1667, 0.8333, 0.524], ["N", 0.0, 0.0, 0.524], ["N", 0.1667, 0.3333, 0.524], ["N", 0.3333, 0.6667, 0.524], ["N", 0.3333, 0.1667, 0.524], ["N", 0.5, 0.5, 0.524], ["N", 0.6667, 0.8333, 0.524], ["N", 0.5, 0.0, 0.524], ["N", 0.6667, 0.3333, 0.524], ["N", 0.8333, 0.6667, 0.524], ["N", 0.8333, 0.1667, 0.524], ["Ga", 0.0, 0.5, 0.4827], ["Ga", 0.1667, 0.8333, 0.4827], ["Ga", 0.0, 0.0, 0.4827], ["Ga", 0.1667, 0.3333, 0.4827], ["Ga", 0.3333, 0.6667, 0.4827], ["Ga", 0.3333, 0.1667, 0.4827], ["Ga", 0.5, 0.5, 0.4827], ["Ga", 0.6667, 0.8333, 0.4827], ["Ga", 0.5, 0.0, 0.4827], ["Ga", 0.6667, 0.3333, 0.4827], ["Ga", 0.8333, 0.6667, 0.4827], ["Ga", 0.8333, 0.1667, 0.4827], ["N", 0.1667, 0.6667, 0.4692], ["N", 0.3333, 1.0, 0.4692], ["N", 0.1667, 0.1667, 0.4692], ["N", 0.3333, 0.5, 0.4692], ["N", 0.5, 0.8333, 0.4692], ["N", 0.5, 0.3333, 0.4692], ["N", 0.6667, 0.6667, 0.4692], ["N", 0.8333, 1.0, 0.4692], ["N", 0.6667, 0.1667, 0.4692], ["N", 0.8333, 0.5, 0.4692], ["N", 0.0, 0.8333, 0.4692], ["N", 1.0, 0.3333, 0.4692], ["Ga", 0.1667, 0.6667, 0.4279], ["Ga", 0.3333, 1.0, 0.4279], ["Ga", 0.1667, 0.1667, 0.4279], ["Ga", 0.3333, 0.5, 0.4279], ["Ga", 0.5, 0.8333, 0.4279], ["Ga", 0.5, 0.3333, 0.4279], ["Ga", 0.6667, 0.6667, 0.4279], ["Ga", 0.8333, 1.0, 0.4279], ["Ga", 0.6667, 0.1667, 0.4279], ["Ga", 0.8333, 0.5, 0.4279], ["Ga", 0.0, 0.8333, 0.4279], ["Ga", 1.0, 0.3333, 0.4279], ["N", 0.0, 0.5, 0.4143], ["N", 0.1667, 0.8333, 0.4143], ["N", 0.0, 0.0, 0.4143], ["N", 0.1667, 0.3333, 0.4143], ["N", 0.3333, 0.6667, 0.4143], ["N", 0.3333, 0.1667, 0.4143], ["N", 0.5, 0.5, 0.4143], ["N", 0.6667, 0.8333, 0.4143], ["N", 0.5, 0.0, 0.4143], ["N", 0.6667, 0.3333, 0.4143], ["N", 0.8333, 0.6667, 0.4143], ["N", 0.8333, 0.1667, 0.4143], ["Ga", 0.0, 0.5, 0.373], ["Ga", 0.1667, 0.8333, 0.373], ["Ga", 0.0, 0.0, 0.373], ["Ga", 0.1667, 0.3333, 0.373], ["Ga", 0.3333, 0.6667, 0.373], ["Ga", 0.3333, 0.1667, 0.373], ["Ga", 0.5, 0.5, 0.373], ["Ga", 0.6667, 0.8333, 0.373], ["Ga", 0.5, 0.0, 0.373], ["Ga", 0.6667, 0.3333, 0.373], ["Ga", 0.8333, 0.6667, 0.373], ["Ga", 0.8333, 0.1667, 0.373], ["N", 0.1667, 0.6667, 0.3595], ["N", 0.3333, 1.0, 0.3595], ["N", 0.1667, 0.1667, 0.3595], ["N", 0.3333, 0.5, 0.3595], ["N", 0.5, 0.8333, 0.3595], ["N", 0.5, 0.3333, 0.3595], ["N", 0.6667, 0.6667, 0.3595], ["N", 0.8333, 1.0, 0.3595], ["N", 0.6667, 0.1667, 0.3595], ["N", 0.8333, 0.5, 0.3595], ["N", 0.0, 0.8333, 0.3595], ["N", 1.0, 0.3333, 0.3595], ["H", 0.3333, 1.0, 0.338], ["H", 0.1667, 0.1667, 0.338], ["H", 0.3333, 0.5, 0.338], ["H", 0.5, 0.8333, 0.338], ["H", 0.6667, 0.6667, 0.338], ["H", 0.6667, 0.1667, 0.338], ["H", 0.8333, 0.5, 0.338], ["H", 0.0, 0.8333, 0.338], ["H", 1.0, 0.3333, 0.338], ["Ga", 0.9996, 0.5041, 0.0012], ["Ga", 0.1699, 0.8385, 0.9987], ["Ga", 0.9988, 0.9997, 0.0001], ["Ga", 0.1679, 0.3363, 0.9995], ["Ga", 0.337, 0.6689, 0.0005], ["Ga", 0.3338, 0.1702, 0.0], ["Ga", 0.4982, 0.4973, 0.0014], ["Ga", 0.6668, 0.8302, 0.0004], ["Ga", 0.5009, 0.9969, 0.9999], ["Ga", 0.6711, 0.3336, 0.001], ["Ga", 0.8293, 0.66, 0.9987], ["Ga", 0.8355, 0.1662, 0.9992], ["N", 0.1699, 0.6726, 0.0131], ["N", 0.336, 0.0039, 0.013], ["N", 0.1652, 0.1683, 0.0134], ["N", 0.3332, 0.5001, 0.014], ["N", 0.5024, 0.8325, 0.0143], ["N", 0.5023, 0.332, 0.0134], ["N", 0.666, 0.6625, 0.0141], ["N", 0.8337, 0.9994, 0.0132], ["N", 0.6682, 0.164, 0.013], ["N", 0.8342, 0.5008, 0.0148], ["N", 0.9983, 0.8307, 0.0119], ["N", 0.0012, 0.3353, 0.0129], ["Ga", 0.1674, 0.6681, 0.0545], ["Ga", 0.3338, 0.0005, 0.0544], ["Ga", 0.1664, 0.1672, 0.0546], ["Ga", 0.3332, 0.5001, 0.0549], ["Ga", 0.5004, 0.8331, 0.0549], ["Ga", 0.5005, 0.3331, 0.0548], ["Ga", 0.667, 0.6661, 0.0548], ["Ga", 0.8333, 0.9999, 0.0545], ["Ga", 0.667, 0.1659, 0.0545], ["Ga", 0.8335, 0.5008, 0.0552], ["Ga", 0.9995, 0.8323, 0.054], ["Ga", 0.0003, 0.3335, 0.0544], ["N", 0.0, 0.5, 0.0683], ["N", 0.1667, 0.8333, 0.0683], ["N", 0.0, 0.0, 0.0683], ["N", 0.1667, 0.3333, 0.0683], ["N", 0.3333, 0.6667, 0.0683], ["N", 0.3333, 0.1667, 0.0683], ["N", 0.5, 0.5, 0.0683], ["N", 0.6667, 0.8333, 0.0683], ["N", 0.5, 0.0, 0.0683], ["N", 0.6667, 0.3333, 0.0683], ["N", 0.8333, 0.6667, 0.0683], ["N", 0.8333, 0.1667, 0.0683], ["Ga", 0.0, 0.5, 0.1097], ["Ga", 0.1667, 0.8333, 0.1097], ["Ga", 0.0, 0.0, 0.1097], ["Ga", 0.1667, 0.3333, 0.1097], ["Ga", 0.3333, 0.6667, 0.1097], ["Ga", 0.3333, 0.1667, 0.1097], ["Ga", 0.5, 0.5, 0.1097], ["Ga", 0.6667, 0.8333, 0.1097], ["Ga", 0.5, 0.0, 0.1097], ["Ga", 0.6667, 0.3333, 0.1097], ["Ga", 0.8333, 0.6667, 0.1097], ["Ga", 0.8333, 0.1667, 0.1097], ["N", 0.1667, 0.6667, 0.1232], ["N", 0.3333, 1.0, 0.1232], ["N", 0.1667, 0.1667, 0.1232], ["N", 0.3333, 0.5, 0.1232], ["N", 0.5, 0.8333, 0.1232], ["N", 0.5, 0.3333, 0.1232], ["N", 0.6667, 0.6667, 0.1232], ["N", 0.8333, 1.0, 0.1232], ["N", 0.6667, 0.1667, 0.1232], ["N", 0.8333, 0.5, 0.1232], ["N", 0.0, 0.8333, 0.1232], ["N", 1.0, 0.3333, 0.1232], ["Ga", 0.1667, 0.6667, 0.1645], ["Ga", 0.3333, 1.0, 0.1645], ["Ga", 0.1667, 0.1667, 0.1645], ["Ga", 0.3333, 0.5, 0.1645], ["Ga", 0.5, 0.8333, 0.1645], ["Ga", 0.5, 0.3333, 0.1645], ["Ga", 0.6667, 0.6667, 0.1645], ["Ga", 0.8333, 1.0, 0.1645], ["Ga", 0.6667, 0.1667, 0.1645], ["Ga", 0.8333, 0.5, 0.1645], ["Ga", 0.0, 0.8333, 0.1645], ["Ga", 1.0, 0.3333, 0.1645], ["N", 0.0, 0.5, 0.178], ["N", 0.1667, 0.8333, 0.178], ["N", 0.0, 0.0, 0.178], ["N", 0.1667, 0.3333, 0.178], ["N", 0.3333, 0.6667, 0.178], ["N", 0.3333, 0.1667, 0.178], ["N", 0.5, 0.5, 0.178], ["N", 0.6667, 0.8333, 0.178], ["N", 0.5, 0.0, 0.178], ["N", 0.6667, 0.3333, 0.178], ["N", 0.8333, 0.6667, 0.178], ["N", 0.8333, 0.1667, 0.178], ["Ga", 0.0, 0.5, 0.2193], ["Ga", 0.1667, 0.8333, 0.2193], ["Ga", 0.0, 0.0, 0.2193], ["Ga", 0.1667, 0.3333, 0.2193], ["Ga", 0.3333, 0.6667, 0.2193], ["Ga", 0.3333, 0.1667, 0.2193], ["Ga", 0.5, 0.5, 0.2193], ["Ga", 0.6667, 0.8333, 0.2193], ["Ga", 0.5, 0.0, 0.2193], ["Ga", 0.6667, 0.3333, 0.2193], ["Ga", 0.8333, 0.6667, 0.2193], ["Ga", 0.8333, 0.1667, 0.2193], ["N", 0.1667, 0.6667, 0.2328], ["N", 0.3333, 1.0, 0.2328], ["N", 0.1667, 0.1667, 0.2328], ["N", 0.3333, 0.5, 0.2328], ["N", 0.5, 0.8333, 0.2328], ["N", 0.5, 0.3333, 0.2328], ["N", 0.6667, 0.6667, 0.2328], ["N", 0.8333, 1.0, 0.2328], ["N", 0.6667, 0.1667, 0.2328], ["N", 0.8333, 0.5, 0.2328], ["N", 0.0, 0.8333, 0.2328], ["N", 1.0, 0.3333, 0.2328], ["H", 0.3333, 1.0, 0.2544], ["H", 0.1667, 0.1667, 0.2544], ["H", 0.3333, 0.5, 0.2544], ["H", 0.5, 0.8333, 0.2544], ["H", 0.6667, 0.6667, 0.2544], ["H", 0.6667, 0.1667, 0.2544], ["H", 0.8333, 0.5, 0.2544], ["H", 0.0, 0.8333, 0.2544], ["H", 1.0, 0.3333, 0.2544], ["O", 0.9821, 0.9811, 0.6875], ["O", 0.156, 0.8616, 0.7334], ["O", 0.1339, 0.4979, 0.6794], ["O", 0.7459, 0.7278, 0.9008], ["O", 0.2542, 0.1915, 0.9129], ["O", 0.5247, 0.7603, 0.914], ["Zr", 0.8269, 0.0964, 0.8279], ["O", 0.1864, 0.1666, 0.7368], ["O", 0.0917, 0.7228, 0.6679], ["O", 0.2617, 0.1107, 0.8008], ["O", 0.7932, 0.6192, 0.9604], ["O", 0.8735, 0.0165, 0.7335], ["Nb", 0.613, 0.1788, 0.7801], ["O", 0.2751, 0.5858, 0.8508], ["O", 0.8963, 0.6808, 0.6319], ["Nb", 0.17, 0.6427, 0.8267], ["Zr", 0.9925, 0.4206, 0.7842], ["O", 0.563, 0.6625, 0.8633], ["Nb", 0.4268, 0.8431, 0.9309], ["Nb", 0.5572, 0.8765, 0.6638], ["O", 0.3851, 0.1891, 0.6299], ["O", 0.8583, 0.7315, 0.6802], ["O", 0.789, 0.1925, 0.8591], ["Zr", 0.1598, 0.5384, 0.9364], ["O", 0.4819, 0.4802, 0.9617], ["Nb", 0.3481, 0.0167, 0.6544], ["O", 0.1476, 0.339, 0.6317], ["O", 0.245, 0.7212, 0.9173], ["Zr", 0.8918, 0.5519, 0.6679], ["O", 0.4897, 0.9892, 0.6313], ["O", 0.8594, 0.1619, 0.9605], ["O", 0.0129, 0.0621, 0.8281], ["O", 0.6687, 0.4305, 0.6811], ["Nb", 0.1024, 0.9402, 0.8174], ["O", 0.8589, 0.1854, 0.632], ["Nb", 0.9994, 0.7379, 0.8825], ["O", 0.0018, 0.525, 0.9627], ["O", 0.6834, 0.4651, 0.9123], ["Zr", 0.3921, 0.2205, 0.837], ["O", 0.2389, 0.4432, 0.9094], ["O", 0.5828, 0.9363, 0.8592], ["O", 0.9367, 0.5813, 0.7111], ["Nb", 0.9821, 0.7032, 0.7408], ["O", 0.7837, 0.3399, 0.7776], ["Nb", 0.3265, 0.357, 0.9347], ["O", 0.4819, 0.1851, 0.677], ["Zr", 0.2363, 0.0372, 0.7579], ["O", 0.6634, 0.2178, 0.7319], ["O", 0.4746, 0.4854, 0.908], ["O", 0.3301, 0.6673, 0.9617], ["Nb", 0.6575, 0.8482, 0.8804], ["O", 0.9846, 0.9688, 0.6306], ["O", 0.8292, 0.7427, 0.7374], ["O", 0.0207, 0.2329, 0.6882], ["O", 0.2004, 0.576, 0.7931], ["O", 0.2338, 0.2814, 0.8574], ["O", 0.5059, 0.4843, 0.6319], ["Nb", 0.8258, 0.8549, 0.7074], ["O", 0.5379, 0.2397, 0.8077], ["O", 0.1901, 0.3684, 0.9599], ["Nb", 0.1607, 0.0177, 0.9397], ["O", 0.1921, 0.9031, 0.6281], ["O", 0.9861, 0.8472, 0.8511], ["O", 0.6682, 0.8445, 0.6916], ["O", 0.2837, 0.6716, 0.6275], ["O", 0.0022, 0.1524, 0.9054], ["Nb", 0.0209, 0.8706, 0.6574], ["Nb", 0.002, 0.3191, 0.6545], ["O", 0.4936, 0.9624, 0.9622], ["O", 0.1927, 0.8925, 0.9598], ["O", 0.3702, 0.8803, 0.676], ["O", 0.9901, 0.6041, 0.7698], ["O", 0.7211, 0.2505, 0.9109], ["O", 0.0184, 0.0073, 0.9604], ["O", 0.7134, 0.0147, 0.9081], ["Nb", 0.0333, 0.1864, 0.7261], ["O", 0.1259, 0.707, 0.8675], ["Nb", 0.8692, 0.181, 0.922], ["O", 0.9521, 0.6265, 0.9157], ["Nb", 0.668, 0.2327, 0.6948], ["O", 0.99, 0.5097, 0.8246], ["O", 0.668, 0.0644, 0.7988], ["Nb", 0.8242, 0.4471, 0.9339], ["O", 0.5185, 0.1842, 0.8634], ["O", 0.2004, 0.9962, 0.676], ["O", 0.8206, 0.5879, 0.8635], ["O", 0.0292, 0.3167, 0.7487], ["Nb", 0.6535, 0.5446, 0.8786], ["Nb", 0.5423, 0.3582, 0.6499], ["O", 0.6791, 0.3588, 0.6286], ["O", 0.3126, 0.1891, 0.9612], ["Nb", 0.6183, 0.1181, 0.8814], ["Zr", 0.6504, 0.6488, 0.9397], ["O", 0.8352, 0.9644, 0.8651], ["O", 0.711, 0.3421, 0.9634], ["O", 0.4213, 0.6941, 0.6743], ["O", 0.6442, 0.0643, 0.6819], ["O", 0.9866, 0.4802, 0.6341], ["O", 0.4575, 0.983, 0.9049], ["O", 0.669, 0.7987, 0.9629], ["O", 0.9633, 0.3877, 0.9193], ["O", 0.076, 0.9265, 0.9036], ["Zr", 0.0728, 0.0767, 0.8704], ["Zr", 0.3447, 0.4796, 0.8706], ["O", 0.0453, 0.8978, 0.7796], ["O", 0.9583, 0.2579, 0.808], ["O", 0.231, 0.0486, 0.8533], ["O", 0.8491, 0.3462, 0.6788], ["O", 0.5037, 0.4222, 0.8537], ["Nb", 0.2381, 0.6695, 0.6644], ["O", 0.1862, 0.8234, 0.817], ["O", 0.431, 0.0829, 0.7602], ["O", 0.6373, 0.8475, 0.6321]]}, "definitions": "The barrier for holes is the channel's valence edge less the insulator's, and that for electrons is the insulator's conduction edge less the channel's. By our own rule, the glass's valence edge passes over one filled level for every 20 anions, which in oxides usually puts it 0.2 to 0.7 eV under the highest, and with nitrogen can put it further. Its conduction edge passes over up to as many empty levels that are spread over fewer than ten atoms.", "run_times": ["r²SCAN and HSE06 on the channel's crystal (4 atoms): 11 s on 16 vCPUs (Intel Xeon).", "melt, quench and vibrations of the glass with PET-MAD, 6 runs (97 atoms): 950 to 1,126 s each on 4 vCPUs (Intel Xeon).", "r²SCAN relaxation of the glass in the DFT code, 6 runs (97 atoms): 210 to 1,498 s each on 16 vCPUs (AMD EPYC, Intel Xeon).", "levels of the glass in the DFT code, once with HSE06 and twice with dielectric-dependent PBE0, 6 runs (97 atoms): 181 to 534 s each on 16 vCPUs (AMD EPYC, Intel Xeon).", "melt and quench of the insulator on the channel with PET-MAD, 10 runs (281 atoms): 799 to 6,387 s each on 16 vCPUs (AMD EPYC, Intel Xeon).", "r²SCAN relaxation of the stack in the DFT code, 10 runs (371 atoms): 450 to 1,411 s each on 16 vCPUs (AMD EPYC, Intel Xeon)."]}